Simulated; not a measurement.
{"material": "TiRh₃ on Si(111)", "family": "metallic compounds on silicon and germanium", "design": {"semiconductor": "Si", "face": "(111)", "contact": "TiRh3"}, "name": "TiRh₃ on Si(111)", "semiconductor": "Si", "semiconductor_face": "(111)", "contact": "TiRh3", "contact_structure": "relaxed from COD 1537861", "contact_space_group": "Pm-3m", "spin": "none, so any magnetic order is left out", "terminating_element": null, "segregated_element": null, "method": "Periodic cells of alternating semiconductor and contact, each with two interfaces and its own orientation of the contact, which takes the strain. The learned potential PET-MAD chose each cell's endings and arrangement. Our DFT code then relaxed all but the semiconductor's middle in r²SCAN (PAW, 480 eV). A barrier joins r²SCAN's Fermi level to the bulk's HSE06 band edges through the electrostatic potential in that middle, with spin–orbit coupling in the valence edge. It and the interface energy are means of the cell's two interfaces. The interface energy is against the bulk semiconductor and the strained contact, whose strain energy is the learned potential's, at the chemical potentials given, which are in the middle of any range that is left free, and against the pure element for any added atoms. That with no reservoir has each cell at the potentials that favour it least, of those that the two crystals allow. A relaxation has settled once its forces are under 0.12 eV/Å and the next step promises under 0.03 eV, or once they are under 0.35 eV/Å and two steps have gained under 0.03 eV.", "check_against_measurements": {"summary": "This method failed its comparison with measurements on such contacts. Against published barriers of 12 compound contacts on Si and Ge, half of them sputtered nitrides and most with one reading, it was 0.30 eV off (root mean square). The difference between two contacts was 0.36 eV off, which is worse than the 0.26 eV of predicting none, and had the right sign in only 7 of 18 pairs that differ by 0.2 eV or more. Three of the nitrides, including the worst miss, had an amorphous layer at the interface, which the calculation lacks, but it fails without them too. SiGe and interface energies are unchecked. So these values are this method's, and aren't known to be a real contact's.", "properties": {}}, "notes": ["every interface is clean and at 0 K; the search lets the outer 3 to 4 Å of each crystal mix, which for a reactive metal can take up most or all of the contact, as that may be only 11 Å thick", "the search is short and can miss the lowest arrangement, and the barriers have no image lowering or band bending", "the k-mesh is shifted to leave out the zone's centre, so states at a band's very edge aren't sampled; a negative barrier means that the Fermi level lies in the band, and its size is rough", "VASP supplied the band edges' small steps from the k-mesh to the true extrema, and the spin–orbit shift"], "caution": "Some of these results are doubtful; see the notes after them.", "electron_barrier_eV": 0.63, "hole_barrier_eV": 0.49, "hse06_band_gap_eV": 1.12, "interface_energy_J_per_m2": -2.31, "interface_energy_with_no_reservoir_J_per_m2": -2.07, "values_are": "means over the cells", "cells_without_a_result": 0, "barrier_standard_error_eV": 0.16, "barrier_standard_error_is": "from the difference between a cell's two interfaces", "chemical_potentials_against_the_elements_eV": {"Si": 0.0, "Ti": -1.35, "Rh": -0.45}, "cells": [{"contact_face": "(111)", "contact_strains_percent": [-5.8, -5.8], "area_angstrom2": 89.7, "formula": "Rh72Si112Ti22", "electron_barrier_eV": 0.63, "hole_barrier_eV": 0.49, "interface_energy_J_per_m2": -2.31, "rough_electron_barriers_at_the_semiconductors_upper_and_lower_faces_from_the_field_in_its_middle_eV": [0.79, 0.47], "depth_of_the_deepest_atom_whose_bonding_differs_from_the_bulks_angstrom": 4.0, "k_mesh": [4, 4, 1], "largest_force_eV_per_angstrom": 0.066, "relaxation_settled": true, "thickest_mixed_layer_angstrom": 6.4, "contact_atoms": 94, "contact_atoms_over_3.6_angstrom_from_the_semiconductors": 24, "structure_from_the_learned_potential": {"lattice_angstrom": [[-1.923, 9.993, 0.0], [-7.693, -6.662, 0.0], [1.631, 6.145, 37.856]], "species": ["Si", "Ti", "Ti", "Ti", "Ti", "Rh", "Rh", "Rh", "Rh", "Rh", "Rh", "Rh", "Si", "Si", "Rh", "Si", "Si", "Si", "Rh", "Rh", "Ti", "Rh", "Rh", "Rh", "Ti", "Rh", "Rh", "Ti", "Si", "Si", "Si", "Rh", "Si", "Rh", "Si", "Si", "Si", "Si", "Rh", "Rh", "Rh", "Rh", "Rh", "Rh", "Si", "Si", "Si", "Si", "Si", "Si", "Si", "Si", "Si", "Si", "Si", "Si", "Si", "Si", "Si", "Si", "Si", "Si", "Si", "Si", "Si", "Si", "Si", "Si", "Si", "Si", "Si", "Si", "Si", "Si", "Si", "Si", "Si", "Si", "Si", "Si", "Si", "Si", "Si", "Si", "Si", "Si", "Si", "Si", "Si", "Si", "Si", "Si", "Si", "Si", "Si", "Si", "Si", "Si", "Si", "Si", "Si", "Si", "Si", "Si", "Si", "Si", "Si", "Si", "Si", "Si", "Si", "Si", "Si", "Si", "Si", "Si", "Si", "Si", "Si", "Si", "Si", "Si", "Si", "Si", "Si", "Si", "Si", "Si", "Rh", "Si", "Rh", "Rh", "Si", "Si", "Rh", "Rh", "Rh", "Si", "Rh", "Si", "Si", "Si", "Si", "Si", "Rh", "Rh", "Rh", "Rh", "Rh", "Rh", "Rh", "Ti", "Rh", "Ti", "Si", "Ti", "Rh", "Si", "Si", "Si", "Si", "Rh", "Rh", "Ti", "Rh", "Rh", "Rh", "Rh", "Rh", "Ti", "Rh", "Ti", "Rh", "Ti", "Rh", "Rh", "Rh", "Rh", "Ti", "Ti", "Ti", "Ti", "Rh", "Rh", "Rh", "Rh", "Rh", "Rh", "Rh", "Rh", "Rh", "Rh", "Rh", "Rh", "Ti", "Ti", "Ti", "Ti", "Rh", "Rh", "Rh", "Rh", "Rh", "Rh", "Rh", "Rh"], "cartesian_positions_angstrom": [[-5.518, -1.71, -15.304], [-3.353, 0.294, -15.616], [-4.963, 5.018, -15.562], [-7.847, -3.311, -15.08], [-8.721, 1.838, -14.982], [-3.11, -2.378, -15.556], [-2.856, 3.245, -15.157], [-2.797, 6.197, -14.781], [-7.513, -5.63, -14.536], [-5.958, 0.646, -14.946], [-6.89, 3.462, -15.039], [-5.217, -3.844, -14.176], [-8.043, -0.683, -14.576], [-4.852, 2.577, -14.15], [-1.521, -0.92, -13.989], [-1.904, 1.638, -13.554], [-3.834, -1.68, -13.43], [-3.56, 4.57, -13.145], [-6.22, -1.443, -12.997], [-1.26, 4.27, -12.898], [-6.823, 1.345, -12.741], [-4.036, 0.611, -12.849], [-1.624, 7.111, -12.642], [-8.667, 3.025, -12.398], [-7.063, -4.365, -12.448], [-5.853, 4.094, -12.417], [-4.483, 6.652, -12.427], [-1.479, -0.903, -11.648], [-4.782, -3.329, -11.716], [-4.5, 2.447, -11.336], [-7.832, -0.637, -11.234], [-2.013, 1.73, -11.177], [-6.985, 2.9, -10.627], [-3.172, 4.33, -10.691], [-0.875, 3.708, -10.575], [-3.69, 0.022, -10.545], [-3.151, 6.723, -10.487], [-7.491, -5.912, -10.373], [-5.983, 0.664, -10.373], [-8.826, 1.351, -10.052], [-6.38, -2.244, -10.252], [-7.238, 5.137, -9.957], [-3.445, -2.219, -9.864], [-3.961, 2.061, -8.922], [-7.601, -0.013, -8.474], [-5.933, 3.423, -8.362], [-1.968, 3.363, -8.41], [-2.011, 9.9, -8.217], [-3.897, 6.537, -8.218], [-5.895, -3.359, -8.171], [-3.856, -0.22, -8.122], [-1.949, 7.664, -7.56], [-7.785, -2.171, -7.509], [-5.798, 1.114, -7.478], [-3.932, 4.337, -7.476], [-1.989, 1.088, -7.466], [-7.847, 4.389, -7.432], [-3.931, -2.425, -7.405], [-7.693, -2.221, -5.104], [-1.923, 7.773, -5.104], [-5.77, 1.11, -5.104], [-7.693, 4.442, -5.104], [-1.923, 1.11, -5.104], [-3.846, 4.442, -5.104], [-3.846, -2.221, -5.104], [-5.77, -1.11, -4.318], [-7.693, 2.221, -4.318], [-3.846, 2.221, -4.318], [-5.77, 5.552, -4.318], [-7.693, -4.442, -4.318], [-1.923, 5.552, -4.318], [-1.923, -1.11, -4.318], [-5.77, -1.11, -1.963], [-7.693, 2.221, -1.963], [-3.846, 2.221, -1.963], [-5.77, 5.552, -1.963], [-7.693, -4.442, -1.963], [-1.923, 5.552, -1.963], [-1.923, -1.11, -1.963], [-3.846, 0.0, -1.178], [-5.77, 3.331, -1.178], [-1.923, 3.331, -1.178], [-3.846, 6.662, -1.178], [-5.77, -3.331, -1.178], [-7.693, 0.0, -1.178], [-1.923, 9.993, -1.178], [-3.846, 0.0, 1.178], [-5.77, 3.331, 1.178], [-1.923, 3.331, 1.178], [-3.846, 6.662, 1.178], [-5.77, -3.331, 1.178], [-7.693, 0.0, 1.178], [-1.923, 9.993, 1.178], [-1.923, 1.11, 1.963], [-3.846, 4.442, 1.963], [-7.693, -2.221, 1.963], [-1.923, 7.773, 1.963], [-3.846, -2.221, 1.963], [-5.77, 1.11, 1.963], [-7.693, 4.442, 1.963], [-1.923, 1.11, 4.318], [-3.846, 4.442, 4.318], [-7.693, -2.221, 4.318], [-1.923, 7.773, 4.318], [-3.846, -2.221, 4.318], [-5.77, 1.11, 4.318], [-7.693, 4.442, 4.318], [-7.693, -4.442, 5.104], [-1.923, 5.552, 5.104], [-5.77, -1.11, 5.104], [-7.693, 2.221, 5.104], [-1.923, -1.11, 5.104], [-3.846, 2.221, 5.104], [-5.77, 5.552, 5.104], [-3.95, 2.211, 7.386], [-5.774, -1.079, 7.474], [-7.706, -4.397, 7.502], [-5.836, 5.634, 7.402], [-1.896, 5.684, 7.502], [-7.67, 2.251, 7.506], [-1.949, -1.04, 7.557], [-2.05, 3.364, 8.027], [-5.764, -3.282, 8.372], [-5.759, 3.442, 8.179], [0.036, -0.051, 8.395], [-7.642, 0.053, 8.353], [-3.898, 6.637, 8.294], [-3.885, 0.067, 8.364], [-7.466, -4.698, 9.969], [-5.55, -1.188, 10.787], [-2.678, 5.059, 9.932], [-4.813, -3.525, 10.598], [-5.077, 4.629, 10.153], [-2.488, 2.505, 10.197], [-3.853, 8.108, 10.223], [-8.868, 2.446, 10.605], [-7.756, -0.359, 10.676], [-8.207, -2.672, 10.865], [-3.661, 0.423, 10.69], [-7.494, 4.295, 11.096], [-1.219, 0.356, 10.874], [-2.238, 6.969, 11.479], [-5.845, 1.219, 11.44], [-3.516, -1.969, 11.893], [-4.193, 3.051, 11.812], [-4.5, 5.88, 12.154], [-6.678, -2.388, 12.656], [-6.954, 2.816, 12.868], [-1.785, 4.777, 12.697], [-7.319, -5.341, 12.769], [-1.849, -0.432, 12.972], [-6.895, 5.712, 13.391], [-4.778, -0.43, 13.152], [-2.047, 2.137, 13.058], [-9.193, 2.467, 13.604], [-7.573, 0.165, 13.281], [-2.702, 7.086, 13.786], [-3.863, 4.353, 13.906], [-3.146, -1.837, 14.387], [-4.832, 1.985, 13.884], [-7.437, -3.658, 14.526], [-5.223, 5.923, 15.101], [-3.19, 0.749, 15.165], [-0.638, 0.804, 15.645], [-5.848, -4.282, 16.188], [-7.987, -1.316, 15.179], [-2.003, 3.265, 15.229], [-6.05, 0.683, 15.339], [-4.529, 3.211, 16.038], [-6.905, 3.421, 15.695], [-8.546, 1.393, 15.559], [-5.558, -1.863, 15.207], [-3.441, 8.527, 15.92], [-2.756, 5.843, 15.995], [-6.842, 1.492, 17.661], [-2.975, 4.483, 18.048], [-5.816, -3.404, 18.761], [-2.091, -0.441, 18.211], [-4.39, 0.467, 17.528], [-8.149, -2.888, 17.479], [-5.367, 5.454, 18.019], [-9.206, 2.203, 17.893], [-4.854, 2.713, 18.68], [-8.715, -0.352, 17.714], [-3.879, -2.175, 17.109], [-7.604, -5.346, 17.898], [-7.145, 3.989, 18.376], [-3.484, 7.085, 18.156], [-6.279, -1.159, 17.476], [-2.417, 2.045, 17.568], [-4.585, -1.128, 19.678], [-0.709, 2.512, 20.008], [-5.545, 4.08, 20.838], [-1.697, 7.498, 20.09], [-2.184, -1.669, 20.732], [-6.129, -5.102, 20.851], [-3.103, 3.217, 20.349], [-6.838, -0.048, 19.861], [-2.784, 0.816, 20.26], [-6.697, -2.366, 21.077], [-3.64, 5.782, 20.452], [-7.407, 2.351, 20.389], [-5.062, 1.358, 21.047], [-1.179, 5.003, 19.953], [-4.218, -3.402, 20.95], [-0.279, -0.026, 20.229]]}, "structure_relaxed_in_r2scan": {"lattice_angstrom": [[-1.923, 9.993, 0.0], [-7.693, -6.662, 0.0], [1.659, 6.215, 37.974]], "species": ["Si", "Ti", "Ti", "Ti", "Ti", "Rh", "Rh", "Rh", "Rh", "Rh", "Rh", "Rh", "Si", "Si", "Rh", "Si", "Si", "Si", "Rh", "Rh", "Ti", "Rh", "Rh", "Rh", "Ti", "Rh", "Rh", "Ti", "Si", "Si", "Si", "Rh", "Si", "Rh", "Si", "Si", "Si", "Si", "Rh", "Rh", "Rh", "Rh", "Rh", "Rh", "Si", "Si", "Si", "Si", "Si", "Si", "Si", "Si", "Si", "Si", "Si", "Si", "Si", "Si", "Si", "Si", "Si", "Si", "Si", "Si", "Si", "Si", "Si", "Si", "Si", "Si", "Si", "Si", "Si", "Si", "Si", "Si", "Si", "Si", "Si", "Si", "Si", "Si", "Si", "Si", "Si", "Si", "Si", "Si", "Si", "Si", "Si", "Si", "Si", "Si", "Si", "Si", "Si", "Si", "Si", "Si", "Si", "Si", "Si", "Si", "Si", "Si", "Si", "Si", "Si", "Si", "Si", "Si", "Si", "Si", "Si", "Si", "Si", "Si", "Si", "Si", "Si", "Si", "Si", "Si", "Si", "Si", "Si", "Si", "Rh", "Si", "Rh", "Rh", "Si", "Si", "Rh", "Rh", "Rh", "Si", "Rh", "Si", "Si", "Si", "Si", "Si", "Rh", "Rh", "Rh", "Rh", "Rh", "Rh", "Rh", "Ti", "Rh", "Ti", "Si", "Ti", "Rh", "Si", "Si", "Si", "Si", "Rh", "Rh", "Ti", "Rh", "Rh", "Rh", "Rh", "Rh", "Ti", "Rh", "Ti", "Rh", "Ti", "Rh", "Rh", "Rh", "Rh", "Ti", "Ti", "Ti", "Ti", "Rh", "Rh", "Rh", "Rh", "Rh", "Rh", "Rh", "Rh", "Rh", "Rh", "Rh", "Rh", "Ti", "Ti", "Ti", "Ti", "Rh", "Rh", "Rh", "Rh", "Rh", "Rh", "Rh", "Rh"], "cartesian_positions_angstrom": [[-5.525, -1.658, -15.337], [-3.384, 0.545, -15.767], [-5.036, 5.063, -15.639], [-7.772, -3.3, -15.069], [-8.774, 2.001, -15.175], [-3.15, -2.382, -15.659], [-2.81, 3.366, -15.103], [-2.897, 6.3, -14.774], [-7.298, -5.52, -14.218], [-5.972, 0.714, -15.005], [-6.859, 3.511, -14.991], [-5.141, -3.77, -14.137], [-8.116, -0.578, -14.614], [-4.808, 2.601, -14.185], [-1.568, -0.664, -14.369], [-1.869, 1.676, -13.649], [-3.729, -1.679, -13.52], [-3.582, 4.635, -13.171], [-6.2, -1.388, -13.031], [-1.253, 4.488, -12.944], [-6.817, 1.416, -12.771], [-3.983, 0.613, -12.945], [-1.604, 7.375, -12.725], [-8.513, 3.186, -12.087], [-7.167, -4.12, -12.296], [-5.827, 4.071, -12.445], [-4.539, 6.622, -12.335], [-1.504, -0.836, -11.991], [-4.845, -3.117, -11.759], [-4.485, 2.418, -11.411], [-7.908, -0.582, -11.322], [-2.045, 1.791, -11.244], [-6.795, 2.905, -10.464], [-3.248, 4.394, -10.774], [-1.013, 3.816, -10.517], [-3.665, 0.02, -10.614], [-3.15, 6.866, -10.501], [-7.747, -5.871, -10.325], [-5.965, 0.614, -10.516], [-8.765, 1.27, -9.966], [-6.464, -2.15, -10.236], [-7.508, 5.195, -10.27], [-3.506, -2.197, -9.86], [-3.95, 1.979, -8.984], [-7.508, -0.129, -8.532], [-5.96, 3.282, -8.238], [-2.021, 3.345, -8.343], [-2.004, 9.91, -8.176], [-3.935, 6.563, -8.23], [-5.915, -3.427, -8.272], [-3.806, -0.247, -8.153], [-1.952, 7.635, -7.585], [-7.78, -2.241, -7.492], [-5.774, 1.016, -7.46], [-3.97, 4.367, -7.489], [-1.99, 1.073, -7.451], [-7.812, 4.382, -7.401], [-3.993, -2.449, -7.41], [-7.693, -2.221, -5.104], [-1.923, 7.773, -5.104], [-5.77, 1.11, -5.104], [-7.693, 4.442, -5.104], [-1.923, 1.11, -5.104], [-3.846, 4.442, -5.104], [-3.846, -2.221, -5.104], [-5.77, -1.11, -4.318], [-7.693, 2.221, -4.318], [-3.846, 2.221, -4.318], [-5.77, 5.552, -4.318], [-7.693, -4.442, -4.318], [-1.923, 5.552, -4.318], [-1.923, -1.11, -4.318], [-5.77, -1.11, -1.963], [-7.693, 2.221, -1.963], [-3.846, 2.221, -1.963], [-5.77, 5.552, -1.963], [-7.693, -4.442, -1.963], [-1.923, 5.552, -1.963], [-1.923, -1.11, -1.963], [-3.846, 0.0, -1.178], [-5.77, 3.331, -1.178], [-1.923, 3.331, -1.178], [-3.846, 6.662, -1.178], [-5.77, -3.331, -1.178], [-7.693, 0.0, -1.178], [-1.923, 9.993, -1.178], [-3.846, 0.0, 1.178], [-5.77, 3.331, 1.178], [-1.923, 3.331, 1.178], [-3.846, 6.662, 1.178], [-5.77, -3.331, 1.178], [-7.693, 0.0, 1.178], [-1.923, 9.993, 1.178], [-1.923, 1.11, 1.963], [-3.846, 4.442, 1.963], [-7.693, -2.221, 1.963], [-1.923, 7.773, 1.963], [-3.846, -2.221, 1.963], [-5.77, 1.11, 1.963], [-7.693, 4.442, 1.963], [-1.923, 1.11, 4.318], [-3.846, 4.442, 4.318], [-7.693, -2.221, 4.318], [-1.923, 7.773, 4.318], [-3.846, -2.221, 4.318], [-5.77, 1.11, 4.318], [-7.693, 4.442, 4.318], [-7.693, -4.442, 5.104], [-1.923, 5.552, 5.104], [-5.77, -1.11, 5.104], [-7.693, 2.221, 5.104], [-1.923, -1.11, 5.104], [-3.846, 2.221, 5.104], [-5.77, 5.552, 5.104], [-3.784, 2.201, 7.435], [-5.672, -1.091, 7.468], [-7.5, -4.511, 7.447], [-5.713, 5.603, 7.393], [-1.777, 5.596, 7.487], [-7.564, 2.217, 7.5], [-1.871, -1.092, 7.523], [-1.83, 3.315, 8.161], [-5.655, -3.294, 8.308], [-5.643, 3.416, 8.218], [0.12, -0.07, 8.281], [-7.547, 0.015, 8.329], [-3.762, 6.587, 8.236], [-3.784, 0.044, 8.398], [-7.805, -4.436, 9.913], [-5.63, -1.144, 10.871], [-2.84, 5.198, 10.111], [-4.873, -3.454, 10.579], [-5.224, 4.693, 10.238], [-2.548, 2.577, 10.304], [-3.896, 8.13, 10.124], [-8.958, 2.566, 10.484], [-7.749, -0.169, 10.687], [-8.363, -2.435, 10.911], [-3.674, 0.462, 10.751], [-7.756, 4.486, 11.001], [-1.264, 0.393, 10.983], [-2.267, 7.065, 11.458], [-5.864, 1.295, 11.432], [-3.505, -1.845, 11.779], [-4.286, 3.127, 11.834], [-4.664, 5.94, 12.336], [-6.853, -2.273, 12.704], [-7.039, 2.992, 12.702], [-1.985, 4.785, 12.811], [-7.428, -5.269, 12.813], [-1.923, -0.33, 13.148], [-6.99, 5.851, 13.358], [-4.84, -0.458, 13.202], [-2.129, 2.224, 13.129], [-9.198, 2.583, 13.688], [-7.627, 0.346, 13.313], [-2.72, 7.208, 13.743], [-4.028, 4.252, 14.002], [-3.178, -2.088, 14.15], [-5.045, 1.931, 13.825], [-7.516, -3.601, 14.603], [-5.34, 5.83, 15.185], [-3.316, 0.814, 15.209], [-0.762, 0.804, 15.704], [-5.942, -4.331, 16.239], [-8.006, -1.282, 15.124], [-2.08, 3.289, 15.348], [-6.135, 0.667, 15.403], [-4.68, 3.162, 16.089], [-7.074, 3.454, 15.495], [-8.698, 1.405, 15.626], [-5.507, -1.858, 15.294], [-3.712, 8.525, 15.886], [-2.749, 5.839, 15.952], [-6.913, 1.561, 17.67], [-2.995, 4.374, 18.079], [-5.893, -3.416, 18.817], [-2.151, -0.536, 18.313], [-4.418, 0.483, 17.529], [-8.192, -2.908, 17.564], [-5.379, 5.194, 17.833], [-9.312, 2.19, 17.88], [-4.905, 2.634, 18.84], [-8.771, -0.405, 17.668], [-4.001, -2.318, 17.256], [-7.627, -5.432, 17.957], [-7.192, 3.99, 18.63], [-3.606, 6.952, 18.074], [-6.328, -1.166, 17.495], [-2.439, 1.942, 17.618], [-4.663, -1.217, 19.642], [-0.79, 2.53, 19.981], [-5.64, 4.093, 20.96], [-1.844, 7.535, 19.964], [-2.336, -1.655, 20.734], [-6.26, -5.061, 20.971], [-3.19, 3.206, 20.451], [-6.957, 0.002, 19.791], [-2.946, 0.838, 20.303], [-6.747, -2.315, 21.065], [-3.701, 5.795, 20.533], [-7.5, 2.309, 20.591], [-5.274, 1.04, 21.246], [-1.263, 5.042, 19.989], [-4.284, -3.38, 21.075], [-0.372, -0.009, 20.412]]}}], "notes_on_the_results": {"notes": ["in its cell the two crystals have mixed, so the interface isn't abrupt: the barrier there is that of the mixed layer found, and not of the contact's own crystal and face, and the interface energy includes the heat of that reaction, as far as this thin cell and short search let it go", "the search could add or remove atoms at the chemical potentials given, as if from a reservoir, and the interface energy includes what that gained; had the two crystals been their only source, with pure elements left over, the same cells would give −2.07 J/m², or less if those elements reacted in turn", "in cell 1 the thin contact has sheared, changed its structure or lost its order, as most atoms in its middle have left its crystal's sites, and the interface energy includes what that gained"]}, "run_times": ["structure search with the learned potential PET-MAD, 3 runs (206 to 253 atoms): 1,154 to 1,211 s each on 16 vCPUs (AMD EPYC).", "r²SCAN relaxation in our DFT code (206 atoms): 598 s on 16 vCPUs (AMD EPYC).", "r²SCAN single point in our DFT code (206 atoms): 604 s on 60 vCPUs (AMD EPYC)."]}